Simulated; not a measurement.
{"formula": "RbSnPSe4", "space_group": "P2_1/m", "property": "relaxed structure and formation energy", "method": {"name": "r²SCAN+rVV10", "program": "dft"}, "notes": ["A learned potential took the relaxation's first steps, and DFT finished it. No distortion of lower symmetry was looked for, except any that an order of spins or orbitals brings, so the crystal may be unstable against one.", "The values with spin–orbit coupling rest on a further run, with no atom moved. All the others leave it out.", "The hull is built from a list of measured and predicted phases of these elements, in the same method. Most of those were relaxed by a learned potential and then loosely by DFT, which in a few left the potential's cell as it was.", "A label such as Se1 counts that element's sites, in the structure's order.", "Our list of phases has no other structure of this formula, so none was compared.", "The gap in r²SCAN+rVV10 is typically 20 to 30% too narrow, by our tests."], "values": {"formation_energy_eV_per_atom": -0.591, "energy_above_hull_meV_per_atom": 43, "cohesive_energy_eV_per_atom": 3.26, "band_gap_eV": 1.45, "gap_is_direct": false, "least_direct_gap_eV": 1.63, "density_g_per_cm3": 4.48, "volume_Å3_per_atom": 29.17, "magnetic_order": "none", "formation_energy_with_spin_orbit_eV_per_atom": -0.587, "band_gap_with_spin_orbit_eV": 1.43, "least_direct_gap_with_spin_orbit_eV": 1.6, "dimensions_of_bonding": 3, "is_polar": false, "nearest_neighbours_Å": {"P–Se": 2.2, "Sn–Se": 2.89, "Rb–Se": 3.43}, "neighbours": {"Rb": "8 Se at 3.43 to 3.61 Å", "Sn": "6 Se at 2.89 to 3.27 Å [2 more Se at 3.61 Å]", "P": "4 Se (3 at 2.20 and 1 at 2.22 Å)", "Se1": "1 P at 2.22 Å, 1 Sn at 2.89 Å (P–Se–Sn 88°) and 1 Rb at 3.43 Å", "Se2": "1 P at 2.20 Å, 1 Sn at 3.00 Å (P–Se–Sn 85°) and 3 Rb (1 at 3.57 and 2 at 3.61 Å)", "Se3": "1 P at 2.20 Å, 2 Sn at 3.03 and 3.27 Å and 2 Rb at 3.53 and 3.54 Å"}, "shortest_distances_of_other_pairs_Å": {"Sn–P": 3.57, "Rb–P": 3.93}, "lowest_mixture_of_other_formulas": [{"formula": "Rb2SnP2Se6", "space_group": "P2_1/c", "share_of_atoms": 0.786, "formation_energy_eV_per_atom": -0.686, "structure_is_by_analogy": true}, {"formula": "SnSe2", "space_group": "P-3m1", "share_of_atoms": 0.214, "formation_energy_eV_per_atom": -0.443, "structure_is_from": "the Materials Project"}], "energy_above_that_mixture_meV_per_atom": 43}, "structure": {"cell": {"a": 6.673, "b": 6.941, "c": 9.349, "beta": 109.44}, "sites": [["Rb", "2e", 0.2181, 0.25, 0.4288], ["Sn", "2e", 0.2642, 0.25, 0.9654], ["P", "2e", 0.6975, 0.25, 0.8125], ["Se", "2e", 0.8913, 0.25, 0.0571], ["Se", "2e", 0.9014, 0.25, 0.6704], ["Se", "4f", 0.512, 0.0041, 0.2342]], "relaxed_in": "r²SCAN+rVV10", "before_relaxation": {"source": "a calculated one, made by putting other elements into a structure from the Materials Project or the Crystallography Open Database and relaxing it with the learned potential PET-OMat", "space_group": "P2_1/m", "cell": {"a": 6.985, "b": 7.034, "c": 9.453, "beta": 107.69}, "sites": [["Rb", "2e", 0.2376, 0.25, 0.4394], ["Sn", "2e", 0.2529, 0.25, 0.9571], ["P", "2e", 0.7058, 0.25, 0.8221], ["Se", "2e", 0.8931, 0.25, 0.0603], ["Se", "2e", 0.8961, 0.25, 0.6715], ["Se", "4f", 0.496, 0.0021, 0.2199]]}}, "notes_on_the_results": {"notes": ["Through its 6 Se, Sn shares edges with 2 Sn and 2 P, and corners with 2 P. Through its 4 Se, P shares edges with 2 Sn, and corners with 2 Sn. That count leaves out Rb.", "The formation energy is relative to bcc Rb, grey Sn, black P (measured enthalpies usually start from red P or else from white P, which lies higher) and trigonal Se.", "No moments survive from a start with parallel spins.", "The band gap is indirect, from a point near k = (0.5, 0.3, 0) to the zone-boundary point k = (0.5, 0, −0.5). The least direct gap lies at a point near k = (0.38, 0.07, 0.16). Here k is in the reciprocal axes of the conventional cell."], "on_the_method": {"known_error": "On compounds with a large volume per atom in our tests, it missed measured formation enthalpies by 0.06 eV per atom and volumes by 1.7% on average. Its competing phases and elements may have used any of our builds. Put on one zero, their energies agreed within 0.13 meV per atom in nine of ten, but about one magnetic run in fifty ended in another state."}}, "run_times": {"relaxation_and_ground_state": ["The learned potential PET-MAD, first guess at the structure, which DFT may not use (14 atoms): 8 s on 4 vCPUs (AMD EPYC).", "r²SCAN+rVV10 single point, 2 runs (14 atoms): 9 s (18 k-points) and 28 s (24 k-points, spin-polarised) on 4 vCPUs (Intel Xeon).", "r²SCAN+rVV10 single point (14 atoms, 96 k-points): 10 s on 16 vCPUs (Intel Xeon).", "r²SCAN+rVV10 relaxation (14 atoms, 24 k-points, 10 steps): 17 s on 16 vCPUs (Intel Xeon).", "r²SCAN+rVV10 single point with band energies, 2 runs (14 atoms, 24 k-points): 10 s (bands at 42 k-points) and 12 s (bands at 85 k-points) on 16 vCPUs (Intel Xeon).", "r²SCAN+rVV10 single point with band energies (14 atoms, 24 k-points, bands at 17 k-points): 25 s on 4 vCPUs (Intel Xeon).", "r²SCAN+rVV10+SOC single point with band energies (14 atoms, 18 k-points, bands at 16 k-points): 14 s on 16 vCPUs (Intel Xeon).", "Together these used 21 vCPU-minutes."]}}